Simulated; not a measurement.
{"formula": "AcCl3", "space_group": "P6_3/m", "property": "point defect", "of": {"defect": "O on Cl's site"}, "method": {"name": "HSE06 supercell at one k-point, with the atoms held where r²SCAN+rVV10 left them after a search in PBEsol, and corrected for its size", "program": "VASP 6.6.1, with our DFT code for the band gap and the permittivities, and pydefect 0.10.1 for the correction", "known_error": "Only two deep acceptors' levels were checked, which were 0.06 and 0.13 eV deeper than measured."}, "notes": ["Charges from +3 to −1 were calculated, in a supercell of 48 atoms whose images lie 11.9 Å apart. There, at one mean-value k-point, away from Γ, VASP relaxed 15 defect structures with PBEsol, and then, with r²SCAN+rVV10, the best at each charge that the defect held. A relaxation stops, often at its first step in the second functional, once it is predicted to gain under 4 meV more in the first or 8 meV in the second, and that gain is counted. One that runs out of steps may have up to 50 meV left. The size correction (after Kumagai and Oba) uses a static permittivity of 7.0 to 9.3 by axis.", "The remaining notes are on the crystal's structure and ground state.", "The gap of a halide in r²SCAN+rVV10 is typically 25 to 35% too narrow, by our tests."], "caution": "Some of these results are doubtful; see the notes after them.", "values": {"host_band_gap_eV": 6.37, "stable_charges": [2, 1, 0, -1], "transition_levels": [{"charges": "+2/+1", "above_valence_band_eV": 0.04, "below_conduction_band_eV": 6.33}, {"charges": "+1/0", "above_valence_band_eV": 1.68, "below_conduction_band_eV": 4.69}, {"charges": "0/-1", "above_valence_band_eV": 1.7, "below_conduction_band_eV": 4.67}]}, "structure": {"cell": {"a": 7.615, "c": 4.553}, "sites": [["Ac", "2c", "1/3", "2/3", 0.25], ["Cl", "6h", 0.3861, 0.0867, 0.25]], "relaxed_in": "r²SCAN+rVV10", "starting_structure": "a measured one from the Crystallography Open Database"}, "ground_state": {"method": "r²SCAN+rVV10", "program": "our DFT code", "energy_above_hull_meV_per_atom": 0, "magnetic_order": "none"}, "notes_on_the_results": {"notes": ["VASP then ran HSE06 on four of the defect's structures and on the perfect cell, with the atoms held. Those are the states that were stable in r²SCAN or might become so, and the hybrid hasn't tested any other charge. The valence-band top is the perfect cell's highest level, moved by r²SCAN's step from its k-point to the true top, and the gap of 6.4 eV is HSE06's by our DFT code. These values leave out spin–orbit coupling, which narrows the ground state's gap by 0.05 eV.", "As the Fermi level rises through the gap, the defect's charge goes from +2 to +1, then 0, then −1. (+2/+1) lies 0.04 eV above the valence-band top and 6.33 eV below the conduction-band bottom. (+1/0) lies 1.68 eV above the valence-band top and 4.69 eV below the conduction-band bottom. (0/−1) lies 1.70 eV above the valence-band top and 4.67 eV below the conduction-band bottom.", "Counting from the valence-band top, the study from r²SCAN+rVV10's energies, in the same gap, has (+2/+1) at 0.19 eV; (+1/0) at 1.43 eV; (0/−1) at 1.70 eV.", "At a charge of −1, it has 3 Ac at 2.40 to 2.45 Å and 6 Cl at 3.02 to 3.71 Å, where Cl had 3 Ac at 3.02 to 3.04 Å and 8 Cl at 3.50 Å (of which 2 Cl are now 3.85 Å away), and lies 0.7 Å off the site. At a charge of 0, with one unpaired electron and 85% of the atoms' spin on one O, it has 3 Ac at 2.65 to 2.70 Å and 5 Cl at 2.65 to 3.70 Å, where Cl had 3 Ac at 3.02 to 3.04 Å and 8 Cl at 3.50 Å (of which 3 Cl are now 3.72 to 3.84 Å away), and lies 0.8 Å off the site. At a charge of +1, it has 4 Cl at 1.68 to 3.56 Å and 2 Ac at 2.61 Å, where Cl had 3 Ac at 3.02 to 3.04 Å and 8 Cl at 3.50 Å (of which 1 Ac is now 4.28 Å away and 4 Cl are now 4.11 to 5.24 Å away), and lies 1.9 Å off the site. At a charge of +2, with one unpaired electron and 64% of the atoms' spin on one O, it has 4 Cl at 1.62 to 3.67 Å and 2 Ac at 2.88 to 2.93 Å, where Cl had 3 Ac at 3.02 to 3.04 Å and 8 Cl at 3.50 Å (of which 1 Ac is now 4.63 Å away and 4 Cl are now 4.59 to 5.85 Å away), and lies 2.5 Å off the site, and one Cl atom has moved 0.7 Å away from the defect's site.", "At a charge of +2, HSE06 leaves a force of 0.9 eV/Å, net of any in the perfect cell, on an atom, so that state might gain up to some tenths of an eV by relaxing.", "That near the valence-band top, and at so high a charge, (+2/+1) may not lie in the gap at all, given the error of the correction for the cell's size.", "At a charge of +2 it has moved so far that it is really an interstitial beside a vacancy. Only the nearest neighbours are listed, so longer bonds may be left out.", "The charge 0 is stable by only 0.01 eV, which is within this method's error, so it may not be stable at all. In the study in r²SCAN, the last hole at a charge of +2 is bound hardly more deeply, if at all, than one that traps itself in the perfect crystal, which gains 0.78 eV with its self-interaction avoided. So it may belong or pass to the host, and that charge may not be stable. HSE06 often makes so wide a gap too narrow, by a few tenths of an eV or, in the widest, by over 2 eV, so levels may lie further from one edge or both than is given, and one just inside the true gap may be missed.", "The remaining notes are on the crystal's structure and ground state.", "Learned potentials relaxed some other structures of this formula and put them higher, and DFT didn't calculate them, so one may still be lower."]}, "run_times": {"this_property": ["Our DFT code, r²SCAN single point, 2 runs (8 atoms): 4 s (45 k-points) and 9 s (200 k-points) on 4 vCPUs (AMD EPYC).", "Our DFT code, r²SCAN single point with band energies, 3 runs (8 atoms): from 4 s (45 k-points, bands at 11 k-points) to 10 s (112 k-points, bands at 4 k-points) on 4 vCPUs (AMD EPYC), summing to 23 s.", "Our DFT code, HSE06 single point with band energies (8 atoms, 36 k-points, bands at 1 k-point): 40 s on 16 vCPUs (AMD EPYC).", "Our DFT code, r²SCAN DFPT Γ-point phonons, permittivity and Born charges with their ground state (8 atoms, 45 k-points, 96-point k-mesh for the field's response in a reduced basis, 640-point k-mesh for the sum of the electric susceptibility): 2.0 min on 16 vCPUs (AMD EPYC).", "pydefect, finite-size charge corrections, 18 runs: 2 to 3 s each on 4 vCPUs (Intel Xeon), summing to 41 s.", "Its runs, timed or not, include those on the perfect crystal, and the semilocal search for the defect's structures."]}}